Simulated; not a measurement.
{"material": "NiB on Ga₂AsP(001)", "family": "metallic compounds on III–V and II–VI semiconductors", "design": {"semiconductor": "Ga2AsP", "face": "(001)", "contact": "NiB"}, "name": "NiB on Ga₂AsP(001)", "semiconductor": "Ga2AsP", "semiconductor_face": "(001)", "contact": "NiB", "contact_structure": "relaxed from COD 9008947", "contact_space_group": "Cmcm", "spin": "none, so any magnetic order is left out", "terminating_element": null, "segregated_element": null, "method": "Periodic cells of alternating semiconductor and contact, each with two interfaces and its own orientation of the contact, which takes the strain. The learned potential PET-MAD chose each cell's endings and arrangement. Our DFT code then relaxed all but the semiconductor's middle in r²SCAN (PAW, 480 eV). A barrier joins r²SCAN's Fermi level to the bulk's HSE06 band edges through the electrostatic potential in that middle, with spin–orbit coupling in the valence edge. It and the interface energy are means of the cell's two interfaces. The interface energy is against the bulk semiconductor and the strained contact, whose strain energy is the learned potential's, at the chemical potentials given, and against the pure element for any added atoms. A relaxation has settled once its forces are under 0.12 eV/Å and the next step promises under 0.03 eV, or once they are under 0.35 eV/Å and two steps have gained under 0.03 eV.", "check_against_measurements": {"summary": "This method failed its comparison with measurements on such contacts. Against 47 published barriers of cleanly laid contacts on III–V crystals, nearly all pure metals and two on an antimony-covered face, it was 0.30 eV off (root mean square), and 0.19 eV too low on average. The difference between two contacts on one crystal was 0.22 eV off, which is worse than the 0.17 eV of predicting none, though the difference between two semiconductors under one metal did beat that. These compounds, the ordered alloys and interface energies are unchecked. So these values are this method's, and aren't known to be a real contact's.", "properties": {}}, "notes": ["arsenic's chemical potential is against its layers as r²SCAN relaxed them, which lie much further apart than in grey arsenic", "every interface is clean and at 0 K; the search lets the outer 3 to 4 Å of each crystal mix, which for a reactive metal can take up most or all of the contact, as that may be only 11 Å thick", "the search is short and can miss the lowest arrangement, and the barriers have no image lowering or band bending", "the k-mesh is shifted to leave out the zone's centre, so states at a band's very edge aren't sampled; a negative barrier means that the Fermi level lies in the band, and its size is rough", "VASP supplied the band edges' small steps from the k-mesh to the true extrema, and the spin–orbit shift", "Ga₂AsP is an ordered crystal, which stands for the alloy with equal parts"], "caution": "Some of these results are doubtful; see the notes after them.", "electron_barrier_eV": 0.86, "hole_barrier_eV": 0.94, "hse06_band_gap_eV": 1.81, "interface_energy_J_per_m2": 1.02, "values_are": "means over the cells", "cells_without_a_result": 0, "barrier_standard_error_eV": 0.1, "barrier_standard_error_is": "from the 0.14 eV by which such a contact's cells usually scatter", "chemical_potentials_against_the_elements_eV": {"Ga": -0.32, "As": -0.64, "P": -0.64, "Ni": -0.25, "B": -0.25}, "cells": [{"contact_face": "(110)", "contact_strains_percent": [-0.1, -0.5], "area_angstrom2": 92.7, "formula": "As24B64Ga54Ni80P30", "electron_barrier_eV": 0.83, "hole_barrier_eV": 0.98, "interface_energy_J_per_m2": 0.83, "rough_electron_barriers_at_the_semiconductors_upper_and_lower_faces_from_the_field_in_its_middle_eV": [0.71, 0.95], "k_mesh": [4, 2, 1], "largest_force_eV_per_angstrom": 0.051, "relaxation_settled": true, "thickest_mixed_layer_angstrom": 0.0, "contact_atoms": 144, "contact_atoms_over_3.6_angstrom_from_the_semiconductors": 90, "structure_from_the_learned_potential": {"lattice_angstrom": [[7.861, 0.0, 0.0], [0.0, 11.792, 0.0], [-3.248, -3.398, 37.596]], "species": ["Ni", "Ni", "Ni", "Ni", "Ni", "Ni", "Ni", "Ni", "B", "B", "B", "B", "B", "B", "B", "B", "B", "B", "B", "B", "B", "B", "B", "B", "Ni", "Ni", "Ni", "Ni", "Ni", "Ni", "Ni", "Ni", "Ni", "Ni", "Ni", "Ni", "Ni", "Ni", "Ni", "Ni", "P", "P", "P", "P", "P", "P", "Ga", "Ga", "Ga", "Ga", "Ga", "Ga", "As", "As", "As", "As", "As", "As", "Ga", "Ga", "Ga", "Ga", "Ga", "Ga", "P", "P", "P", "P", "P", "P", "Ga", "Ga", "Ga", "Ga", "Ga", "Ga", "As", "As", "As", "As", "As", "As", "Ga", "Ga", "Ga", "Ga", "Ga", "Ga", "P", "P", "P", "P", "P", "P", "Ga", "Ga", "Ga", "Ga", "Ga", "Ga", "As", "As", "As", "As", "As", "As", "Ga", "Ga", "Ga", "Ga", "Ga", "Ga", "P", "P", "P", "P", "P", "P", "Ga", "Ga", "Ga", "Ga", "Ga", "Ga", "As", "As", "As", "As", "As", "As", "Ga", "Ga", "Ga", "Ga", "Ga", "Ga", "P", "P", "P", "P", "P", "P", "Ga", "Ga", "Ga", "Ga", "Ga", "Ga", "Ni", "Ni", "Ni", "Ni", "Ni", "Ni", "Ni", "Ni", "Ni", "Ni", "Ni", "Ni", "Ni", "Ni", "Ni", "Ni", "B", "B", "B", "B", "B", "B", "B", "B", "B", "B", "B", "B", "B", "B", "B", "B", "Ni", "Ni", "Ni", "Ni", "Ni", "Ni", "Ni", "Ni", "Ni", "Ni", "Ni", "Ni", "Ni", "Ni", "Ni", "Ni", "B", "B", "B", "B", "B", "B", "B", "B", "B", "B", "B", "B", "B", "B", "B", "B", "Ni", "Ni", "Ni", "Ni", "Ni", "Ni", "Ni", "Ni", "Ni", "Ni", "Ni", "Ni", "Ni", "Ni", "Ni", "Ni", "B", "B", "B", "B", "B", "B", "B", "B", "B", "B", "B", "B", "B", "B", "B", "B", "Ni", "Ni", "Ni", "Ni", "Ni", "Ni", "Ni", "Ni"], "cartesian_positions_angstrom": [[2.577, 2.42, -17.098], [6.508, 2.42, -17.098], [2.579, 5.427, -17.101], [6.509, 5.427, -17.101], [2.602, 11.237, -16.992], [6.534, 8.395, -16.995], [6.532, 11.237, -16.992], [2.604, 8.395, -16.994], [0.634, 2.438, -16.269], [4.565, 2.438, -16.269], [4.566, 5.404, -16.271], [0.635, 5.404, -16.271], [0.667, 11.275, -16.21], [4.6, 8.357, -16.212], [0.669, 8.357, -16.212], [4.597, 11.275, -16.21], [7.529, 3.922, -15.948], [3.598, 3.922, -15.948], [7.548, 0.997, -15.865], [3.618, 0.997, -15.865], [3.618, 6.844, -15.869], [7.549, 6.844, -15.869], [7.598, 9.815, -15.752], [3.668, 9.815, -15.752], [5.558, 3.923, -15.303], [1.628, 3.923, -15.303], [1.674, 0.994, -15.18], [5.605, 0.994, -15.18], [1.674, 6.848, -15.183], [5.605, 6.848, -15.183], [5.654, 9.816, -14.902], [1.724, 9.816, -14.902], [7.441, 2.526, -14.503], [3.51, 2.526, -14.503], [3.512, 5.318, -14.501], [7.443, 5.318, -14.501], [3.683, 8.219, -14.358], [7.614, 11.414, -14.356], [7.613, 8.219, -14.358], [3.683, 11.414, -14.355], [5.702, 8.084, -13.315], [1.772, 8.084, -13.315], [1.772, 11.549, -13.314], [5.702, 11.549, -13.314], [6.182, 3.92, -13.195], [2.251, 3.92, -13.195], [0.267, 3.93, -11.886], [4.197, 3.93, -11.886], [7.738, 11.75, -11.832], [3.808, 11.75, -11.832], [7.74, 7.897, -11.832], [3.81, 7.897, -11.832], [0.045, 1.954, -10.446], [3.975, 1.954, -10.446], [0.049, 5.902, -10.444], [3.98, 5.902, -10.444], [7.77, 9.823, -10.365], [3.84, 9.823, -10.365], [5.93, 1.945, -8.987], [2.0, 1.945, -8.988], [2.003, 5.914, -8.985], [5.933, 5.915, -8.986], [5.825, 9.825, -8.928], [1.895, 9.826, -8.928], [1.975, 3.928, -7.66], [5.906, 3.929, -7.66], [1.961, 0.003, -7.616], [5.891, 0.003, -7.616], [5.893, 7.855, -7.615], [1.963, 7.855, -7.615], [-0.003, 0.003, -6.268], [0.009, 3.932, -6.29], [-0.001, 7.86, -6.267], [3.928, 11.796, -6.268], [3.939, 3.932, -6.29], [3.929, 7.86, -6.267], [0.0, 1.965, -4.842], [0.0, 5.896, -4.842], [0.0, 9.827, -4.842], [3.93, 1.965, -4.842], [3.93, 5.896, -4.842], [3.93, 9.827, -4.842], [5.896, 1.965, -3.402], [5.896, 5.896, -3.402], [5.896, 9.827, -3.402], [1.965, 1.965, -3.402], [1.965, 5.896, -3.402], [1.965, 9.827, -3.402], [5.896, 0.0, -2.06], [5.896, 3.931, -2.06], [5.896, 7.862, -2.06], [1.965, 11.792, -2.06], [1.965, 3.931, -2.06], [1.965, 7.862, -2.06], [0.0, 0.0, -0.719], [0.0, 3.931, -0.719], [0.0, 7.862, -0.719], [3.93, 11.792, -0.719], [3.93, 3.931, -0.719], [3.93, 7.862, -0.719], [0.0, 1.965, 0.719], [0.0, 5.896, 0.719], [0.0, 9.827, 0.719], [3.93, 1.965, 0.719], [3.93, 5.896, 0.719], [3.93, 9.827, 0.719], [5.896, 1.965, 2.159], [5.896, 5.896, 2.159], [5.896, 9.827, 2.159], [1.965, 1.965, 2.159], [1.965, 5.896, 2.159], [1.965, 9.827, 2.159], [5.896, 0.0, 3.501], [5.896, 3.931, 3.501], [5.896, 7.862, 3.501], [1.965, 11.792, 3.501], [1.965, 3.931, 3.501], [1.965, 7.862, 3.501], [0.0, 0.0, 4.842], [0.0, 3.931, 4.842], [0.0, 7.862, 4.842], [3.93, 11.792, 4.842], [3.93, 3.931, 4.842], [3.93, 7.862, 4.842], [0.001, 1.965, 6.272], [-0.004, 5.891, 6.3], [-0.002, 9.831, 6.306], [3.932, 1.965, 6.272], [3.927, 5.891, 6.3], [3.929, 9.831, 6.306], [1.966, 1.968, 7.685], [5.897, 1.968, 7.685], [5.891, 5.888, 7.728], [1.961, 5.888, 7.728], [1.963, 9.835, 7.738], [5.894, 9.835, 7.738], [1.973, 3.889, 9.08], [5.904, 3.889, 9.08], [1.978, 0.049, 9.086], [5.908, 0.049, 9.086], [5.894, 7.854, 9.106], [1.964, 7.854, 9.106], [0.009, 7.852, 10.457], [3.94, 7.853, 10.457], [3.956, 3.84, 10.446], [3.96, 0.125, 10.45], [0.026, 3.838, 10.446], [0.03, 0.126, 10.45], [5.935, 3.536, 11.697], [5.938, 0.463, 11.7], [2.005, 3.536, 11.697], [2.007, 0.464, 11.701], [5.971, 6.497, 11.79], [2.04, 6.498, 11.79], [2.047, 9.306, 11.806], [5.977, 9.306, 11.806], [0.038, 2.0, 12.365], [3.969, 2.0, 12.366], [0.046, 4.988, 12.538], [3.976, 4.988, 12.538], [3.98, 10.81, 12.553], [0.05, 10.81, 12.553], [0.05, 7.902, 12.701], [3.98, 7.902, 12.701], [5.953, 2.002, 13.054], [2.023, 2.002, 13.054], [2.035, 4.97, 13.135], [5.965, 4.97, 13.135], [2.039, 10.828, 13.146], [5.969, 10.828, 13.146], [5.972, 7.898, 13.237], [2.042, 7.898, 13.237], [4.976, 3.466, 13.507], [1.046, 3.466, 13.507], [4.979, 0.541, 13.512], [1.048, 0.541, 13.512], [1.063, 6.411, 13.598], [4.994, 6.411, 13.598], [1.066, 9.385, 13.604], [4.996, 9.384, 13.604], [6.973, 3.448, 14.323], [3.042, 3.448, 14.324], [6.974, 0.56, 14.328], [3.044, 0.56, 14.328], [6.973, 6.394, 14.426], [3.042, 6.394, 14.426], [3.044, 9.398, 14.432], [6.975, 9.398, 14.432], [5.018, 2.005, 15.079], [1.088, 2.005, 15.079], [5.016, 4.917, 15.115], [1.086, 4.917, 15.115], [5.018, 7.894, 15.158], [1.088, 7.894, 15.158], [5.019, 10.88, 15.115], [1.088, 10.88, 15.115], [3.081, 2.005, 15.885], [7.012, 2.005, 15.885], [3.073, 4.931, 15.918], [7.004, 4.931, 15.918], [3.068, 7.893, 15.946], [6.998, 7.893, 15.946], [3.074, 10.863, 15.917], [7.004, 10.863, 15.917], [2.146, 0.539, 16.271], [6.076, 0.539, 16.271], [2.144, 3.467, 16.271], [6.074, 3.467, 16.271], [2.139, 6.41, 16.313], [6.069, 6.41, 16.313], [2.14, 9.377, 16.313], [6.07, 9.377, 16.313], [0.218, 0.538, 17.04], [4.148, 0.538, 17.04], [0.218, 3.469, 17.045], [4.148, 3.469, 17.045], [0.214, 6.411, 17.076], [4.144, 6.411, 17.076], [0.214, 9.375, 17.066], [4.144, 9.375, 17.066], [6.108, 2.011, 17.836], [2.177, 2.011, 17.836], [6.106, 4.948, 17.86], [2.175, 4.948, 17.86], [6.103, 7.886, 17.872], [2.173, 7.886, 17.872], [6.105, 10.841, 17.85], [2.175, 10.841, 17.85], [4.176, 2.01, 18.604], [0.246, 2.01, 18.604], [4.176, 4.952, 18.638], [0.245, 4.952, 18.639], [4.172, 7.884, 18.645], [0.242, 7.884, 18.645], [4.173, 10.837, 18.61], [0.243, 10.837, 18.61], [3.245, 0.528, 18.971], [7.176, 0.528, 18.971], [3.248, 3.491, 18.993], [7.178, 3.491, 18.993], [3.242, 6.416, 19.024], [7.172, 6.416, 19.024], [3.245, 9.349, 19.003], [7.176, 9.349, 19.003], [1.297, 0.527, 19.753], [5.228, 0.527, 19.753], [1.309, 3.507, 19.79], [5.239, 3.507, 19.79], [1.317, 6.417, 19.822], [5.247, 6.417, 19.822], [1.306, 9.331, 19.798], [5.237, 9.331, 19.798]]}, "structure_relaxed_in_r2scan": {"lattice_angstrom": [[7.861, 0.0, 0.0], [0.0, 11.792, 0.0], [-3.284, -3.397, 37.62]], "species": ["Ni", "Ni", "Ni", "Ni", "Ni", "Ni", "Ni", "Ni", "B", "B", "B", "B", "B", "B", "B", "B", "B", "B", "B", "B", "B", "B", "B", "B", "Ni", "Ni", "Ni", "Ni", "Ni", "Ni", "Ni", "Ni", "Ni", "Ni", "Ni", "Ni", "Ni", "Ni", "Ni", "Ni", "P", "P", "P", "P", "P", "P", "Ga", "Ga", "Ga", "Ga", "Ga", "Ga", "As", "As", "As", "As", "As", "As", "Ga", "Ga", "Ga", "Ga", "Ga", "Ga", "P", "P", "P", "P", "P", "P", "Ga", "Ga", "Ga", "Ga", "Ga", "Ga", "As", "As", "As", "As", "As", "As", "Ga", "Ga", "Ga", "Ga", "Ga", "Ga", "P", "P", "P", "P", "P", "P", "Ga", "Ga", "Ga", "Ga", "Ga", "Ga", "As", "As", "As", "As", "As", "As", "Ga", "Ga", "Ga", "Ga", "Ga", "Ga", "P", "P", "P", "P", "P", "P", "Ga", "Ga", "Ga", "Ga", "Ga", "Ga", "As", "As", "As", "As", "As", "As", "Ga", "Ga", "Ga", "Ga", "Ga", "Ga", "P", "P", "P", "P", "P", "P", "Ga", "Ga", "Ga", "Ga", "Ga", "Ga", "Ni", "Ni", "Ni", "Ni", "Ni", "Ni", "Ni", "Ni", "Ni", "Ni", "Ni", "Ni", "Ni", "Ni", "Ni", "Ni", "B", "B", "B", "B", "B", "B", "B", "B", "B", "B", "B", "B", "B", "B", "B", "B", "Ni", "Ni", "Ni", "Ni", "Ni", "Ni", "Ni", "Ni", "Ni", "Ni", "Ni", "Ni", "Ni", "Ni", "Ni", "Ni", "B", "B", "B", "B", "B", "B", "B", "B", "B", "B", "B", "B", "B", "B", "B", "B", "Ni", "Ni", "Ni", "Ni", "Ni", "Ni", "Ni", "Ni", "Ni", "Ni", "Ni", "Ni", "Ni", "Ni", "Ni", "Ni", "B", "B", "B", "B", "B", "B", "B", "B", "B", "B", "B", "B", "B", "B", "B", "B", "Ni", "Ni", "Ni", "Ni", "Ni", "Ni", "Ni", "Ni"], "cartesian_positions_angstrom": [[2.575, 2.42, -17.113], [6.505, 2.42, -17.113], [2.577, 5.427, -17.115], [6.507, 5.427, -17.115], [2.591, 11.239, -16.996], [6.524, 8.397, -16.999], [6.522, 11.239, -16.996], [2.594, 8.397, -16.999], [0.641, 2.448, -16.273], [4.571, 2.448, -16.273], [4.573, 5.4, -16.275], [0.643, 5.4, -16.275], [0.668, 11.281, -16.202], [4.601, 8.355, -16.205], [0.67, 8.355, -16.205], [4.598, 11.281, -16.203], [7.509, 3.924, -15.956], [3.579, 3.924, -15.956], [7.552, 0.996, -15.881], [3.622, 0.996, -15.881], [3.624, 6.85, -15.882], [7.555, 6.85, -15.882], [7.609, 9.818, -15.746], [3.679, 9.818, -15.746], [5.545, 3.923, -15.29], [1.615, 3.923, -15.29], [1.676, 1.023, -15.187], [5.606, 1.023, -15.187], [1.679, 6.823, -15.187], [5.609, 6.823, -15.187], [5.662, 9.819, -14.919], [1.731, 9.819, -14.919], [7.431, 2.516, -14.513], [3.501, 2.516, -14.513], [3.504, 5.33, -14.514], [7.434, 5.33, -14.514], [3.681, 8.178, -14.342], [7.61, 11.463, -14.34], [7.611, 8.178, -14.342], [3.679, 11.462, -14.34], [5.697, 8.111, -13.312], [1.767, 8.111, -13.312], [1.765, 11.529, -13.31], [5.695, 11.529, -13.31], [6.219, 3.925, -13.183], [2.289, 3.925, -13.183], [0.308, 3.93, -11.888], [4.238, 3.93, -11.888], [7.733, 11.75, -11.843], [3.803, 11.75, -11.843], [7.735, 7.899, -11.844], [3.804, 7.899, -11.844], [0.04, 1.953, -10.446], [3.97, 1.953, -10.446], [0.041, 5.906, -10.444], [3.971, 5.906, -10.444], [7.774, 9.825, -10.37], [3.844, 9.825, -10.37], [5.926, 1.938, -8.994], [1.995, 1.939, -8.993], [1.996, 5.921, -8.993], [5.927, 5.921, -8.993], [5.829, 9.826, -8.939], [1.898, 9.825, -8.939], [1.972, 3.931, -7.66], [5.902, 3.93, -7.66], [1.962, 0.0, -7.611], [5.892, 0.001, -7.61], [5.893, 7.859, -7.61], [1.962, 7.859, -7.609], [-0.003, 0.001, -6.278], [0.006, 3.931, -6.304], [-0.002, 7.86, -6.278], [3.928, 11.793, -6.278], [3.936, 3.931, -6.304], [3.928, 7.86, -6.278], [0.0, 1.965, -4.842], [0.0, 5.896, -4.842], [0.0, 9.827, -4.842], [3.93, 1.965, -4.842], [3.93, 5.896, -4.842], [3.93, 9.827, -4.842], [5.896, 1.965, -3.402], [5.896, 5.896, -3.402], [5.896, 9.827, -3.402], [1.965, 1.965, -3.402], [1.965, 5.896, -3.402], [1.965, 9.827, -3.402], [5.896, 0.0, -2.06], [5.896, 3.931, -2.06], [5.896, 7.862, -2.06], [1.965, 11.792, -2.06], [1.965, 3.931, -2.06], [1.965, 7.862, -2.06], [0.0, 0.0, -0.719], [0.0, 3.931, -0.719], [0.0, 7.862, -0.719], [3.93, 11.792, -0.719], [3.93, 3.931, -0.719], [3.93, 7.862, -0.719], [0.0, 1.965, 0.719], [0.0, 5.896, 0.719], [0.0, 9.827, 0.719], [3.93, 1.965, 0.719], [3.93, 5.896, 0.719], [3.93, 9.827, 0.719], [5.896, 1.965, 2.159], [5.896, 5.896, 2.159], [5.896, 9.827, 2.159], [1.965, 1.965, 2.159], [1.965, 5.896, 2.159], [1.965, 9.827, 2.159], [5.896, 0.0, 3.501], [5.896, 3.931, 3.501], [5.896, 7.862, 3.501], [1.965, 11.792, 3.501], [1.965, 3.931, 3.501], [1.965, 7.862, 3.501], [0.0, 0.0, 4.842], [0.0, 3.931, 4.842], [0.0, 7.862, 4.842], [3.93, 11.792, 4.842], [3.93, 3.931, 4.842], [3.93, 7.862, 4.842], [0.017, 1.966, 6.257], [0.014, 5.889, 6.29], [0.014, 9.832, 6.298], [3.947, 1.966, 6.257], [3.944, 5.889, 6.29], [3.945, 9.832, 6.298], [1.985, 1.965, 7.677], [5.915, 1.965, 7.678], [5.912, 5.877, 7.732], [1.982, 5.877, 7.731], [1.983, 9.841, 7.744], [5.913, 9.841, 7.744], [1.992, 3.882, 9.063], [5.923, 3.882, 9.064], [1.994, 0.053, 9.07], [5.925, 0.053, 9.07], [5.929, 7.849, 9.088], [1.999, 7.849, 9.088], [0.053, 7.847, 10.456], [3.983, 7.848, 10.456], [3.975, 3.802, 10.434], [3.978, 0.148, 10.439], [0.045, 3.802, 10.434], [0.047, 0.148, 10.44], [5.95, 3.55, 11.698], [5.952, 0.446, 11.702], [2.02, 3.55, 11.698], [2.022, 0.446, 11.702], [5.98, 6.519, 11.803], [2.05, 6.519, 11.803], [2.056, 9.293, 11.821], [5.986, 9.293, 11.821], [0.051, 2.0, 12.364], [3.981, 2.0, 12.364], [0.057, 4.996, 12.529], [3.987, 4.996, 12.529], [3.989, 10.802, 12.548], [0.059, 10.802, 12.548], [0.06, 7.904, 12.703], [3.99, 7.904, 12.704], [5.956, 2.001, 13.057], [2.026, 2.001, 13.057], [2.04, 4.974, 13.146], [5.97, 4.974, 13.146], [2.043, 10.827, 13.162], [5.973, 10.827, 13.162], [5.979, 7.9, 13.27], [2.048, 7.9, 13.27], [4.979, 3.472, 13.506], [1.048, 3.472, 13.506], [4.982, 0.535, 13.512], [1.051, 0.535, 13.512], [1.068, 6.414, 13.605], [4.998, 6.414, 13.605], [1.07, 9.384, 13.616], [5.001, 9.384, 13.616], [6.978, 3.446, 14.317], [3.048, 3.446, 14.317], [6.982, 0.563, 14.325], [3.052, 0.563, 14.325], [6.978, 6.391, 14.433], [3.048, 6.391, 14.433], [3.051, 9.404, 14.442], [6.982, 9.404, 14.442], [5.004, 2.006, 15.084], [1.074, 2.006, 15.084], [4.996, 4.914, 15.124], [1.066, 4.914, 15.124], [4.99, 7.894, 15.177], [1.06, 7.894, 15.177], [4.999, 10.882, 15.132], [1.069, 10.882, 15.132], [3.068, 2.004, 15.899], [6.999, 2.004, 15.899], [3.059, 4.928, 15.926], [6.989, 4.928, 15.926], [3.051, 7.894, 15.954], [6.981, 7.894, 15.954], [3.061, 10.869, 15.932], [6.992, 10.869, 15.932], [2.14, 0.544, 16.279], [6.07, 0.544, 16.279], [2.138, 3.464, 16.275], [6.068, 3.464, 16.274], [2.13, 6.408, 16.319], [6.061, 6.408, 16.319], [2.131, 9.382, 16.321], [6.062, 9.382, 16.321], [0.213, 0.544, 17.048], [4.143, 0.544, 17.048], [0.209, 3.469, 17.045], [4.139, 3.469, 17.045], [0.203, 6.408, 17.065], [4.134, 6.408, 17.065], [0.202, 9.377, 17.064], [4.132, 9.377, 17.064], [6.083, 2.018, 17.859], [2.152, 2.018, 17.859], [6.077, 4.948, 17.87], [2.147, 4.948, 17.87], [6.073, 7.886, 17.88], [2.143, 7.886, 17.88], [6.078, 10.838, 17.869], [2.148, 10.838, 17.869], [4.154, 2.015, 18.615], [0.224, 2.015, 18.615], [4.15, 4.96, 18.648], [0.22, 4.96, 18.648], [4.146, 7.88, 18.654], [0.215, 7.88, 18.654], [4.15, 10.837, 18.62], [0.22, 10.837, 18.62], [3.222, 0.531, 18.981], [7.153, 0.531, 18.981], [3.223, 3.498, 18.998], [7.154, 3.498, 18.998], [3.214, 6.419, 19.027], [7.145, 6.419, 19.027], [3.22, 9.347, 19.005], [7.15, 9.347, 19.005], [1.281, 0.53, 19.76], [5.212, 0.53, 19.76], [1.286, 3.512, 19.795], [5.217, 3.512, 19.795], [1.284, 6.42, 19.828], [5.215, 6.42, 19.828], [1.283, 9.333, 19.8], [5.213, 9.333, 19.8]]}}, {"contact_face": "(010)", "contact_strains_percent": [0.4, -1.1], "area_angstrom2": 77.2, "formula": "As20B54Ga42Ni71P26", "electron_barrier_eV": 0.9, "hole_barrier_eV": 0.91, "interface_energy_J_per_m2": 1.21, "depth_of_the_deepest_atom_whose_bonding_differs_from_the_bulks_angstrom": 4.1, "k_mesh": [4, 4, 1], "largest_force_eV_per_angstrom": 0.074, "relaxation_settled": true, "thickest_mixed_layer_angstrom": 0.0, "contact_atoms": 125, "contact_atoms_over_3.6_angstrom_from_the_semiconductors": 73, "structure_from_the_learned_potential": {"lattice_angstrom": [[-7.861, 3.931, 0.0], [-3.93, -7.861, 0.0], [-0.573, -2.958, 37.16]], "species": ["B", "B", "B", "B", "B", "B", "B", "B", "B", "B", "B", "B", "B", "B", "B", "B", "B", "B", "Ni", "Ni", "Ni", "Ni", "Ni", "Ni", "Ni", "Ni", "Ni", "Ni", "Ni", "Ni", "Ni", "Ni", "Ni", "Ni", "Ni", "Ni", "P", "P", "P", "P", "P", "P", "Ga", "Ga", "Ga", "Ga", "Ga", "As", "As", "As", "As", "As", "Ga", "Ga", "Ga", "Ga", "Ga", "P", "P", "P", "P", "P", "Ga", "Ga", "Ga", "Ga", "Ga", "As", "As", "As", "As", "As", "Ga", "Ga", "Ga", "Ga", "Ga", "P", "P", "P", "P", "P", "Ga", "Ga", "Ga", "Ga", "Ga", "As", "As", "As", "As", "As", "Ga", "Ga", "Ga", "Ga", "Ga", "P", "P", "P", "P", "P", "Ga", "Ga", "Ga", "Ga", "Ga", "As", "As", "As", "As", "As", "Ga", "Ga", "Ga", "Ga", "Ga", "Ga", "P", "P", "P", "P", "P", "Ga", "Ni", "Ni", "Ni", "Ni", "Ni", "Ni", "Ni", "Ni", "Ni", "Ni", "Ni", "Ni", "Ni", "Ni", "Ni", "Ni", "Ni", "B", "B", "B", "B", "B", "B", "B", "B", "B", "B", "B", "B", "B", "B", "B", "B", "B", "B", "Ni", "Ni", "Ni", "Ni", "Ni", "Ni", "Ni", "Ni", "Ni", "Ni", "Ni", "Ni", "Ni", "Ni", "Ni", "Ni", "Ni", "Ni", "B", "B", "B", "B", "B", "B", "B", "B", "B", "B", "B", "B", "B", "B", "B", "B", "B", "B", "Ni", "Ni", "Ni", "Ni", "Ni", "Ni", "Ni", "Ni", "Ni", "Ni", "Ni", "Ni", "Ni", "Ni", "Ni", "Ni", "Ni", "Ni"], "cartesian_positions_angstrom": [[-5.703, -0.354, -17.444], [-9.631, -1.67, -17.439], [-7.056, -2.982, -17.444], [-5.737, -6.911, -17.431], [-3.116, -1.667, -17.432], [-8.33, -5.6, -17.418], [-4.376, -4.303, -17.424], [-8.315, 0.954, -17.401], [-10.98, -4.285, -17.394], [-6.383, -1.695, -16.448], [-5.043, -5.599, -16.429], [-3.76, -2.981, -16.412], [-7.671, 2.258, -16.394], [-10.326, -2.98, -16.4], [-8.928, -0.351, -16.398], [-2.521, -0.348, -16.397], [-7.69, -4.283, -16.394], [-5.01, 0.958, -16.374], [-4.455, -1.028, -15.937], [-5.732, -3.679, -15.92], [-8.396, -2.323, -15.92], [-6.995, -6.229, -15.901], [-2.97, -4.931, -15.883], [-6.926, 0.263, -15.856], [-1.797, -2.294, -15.863], [-0.605, 0.274, -15.86], [-9.63, -4.898, -15.852], [-6.36, -1.849, -14.445], [-4.906, -5.451, -14.379], [-3.772, -3.037, -14.369], [-7.633, 2.25, -14.354], [-10.528, -3.051, -14.339], [-7.689, -4.254, -14.334], [-8.789, -0.222, -14.322], [-2.734, -0.423, -14.313], [-4.984, 1.089, -14.277], [-0.938, 0.417, -13.552], [-6.651, 0.01, -13.502], [-2.774, -4.958, -13.505], [-1.846, -2.25, -13.499], [-9.582, -4.801, -13.376], [-5.819, -3.656, -13.362], [-3.913, 0.103, -12.28], [-7.781, -3.998, -11.849], [-8.199, 0.058, -11.792], [-4.057, -3.933, -11.717], [-11.402, -3.969, -11.721], [-3.945, -1.812, -10.541], [-3.851, 1.866, -10.47], [-7.944, -1.98, -10.468], [-7.863, 1.956, -10.328], [-3.904, -5.924, -10.31], [-5.896, -1.936, -9.059], [-2.035, -1.902, -8.979], [-5.823, 1.918, -8.987], [-5.902, -5.945, -8.929], [-9.808, -1.957, -8.899], [-5.896, -3.913, -7.68], [-5.894, -0.024, -7.634], [-1.97, -3.891, -7.63], [-9.805, -3.962, -7.631], [-1.978, -0.007, -7.574], [-7.84, -3.928, -6.283], [-7.863, 0.011, -6.279], [-3.944, -3.925, -6.288], [-3.948, -0.005, -6.258], [0.019, -0.008, -6.27], [-7.861, -1.965, -4.842], [-7.861, 1.965, -4.842], [-3.93, -1.965, -4.842], [-3.93, 1.965, -4.842], [-3.93, -5.896, -4.842], [-9.826, -1.965, -3.402], [-1.965, -1.965, -3.402], [-5.896, -1.965, -3.402], [-5.896, 1.965, -3.402], [-5.896, -5.896, -3.402], [-9.826, -3.931, -2.06], [-1.965, -3.931, -2.06], [-5.896, -3.931, -2.06], [-5.896, 0.0, -2.06], [-1.965, 0.0, -2.06], [-7.861, -3.931, -0.719], [-7.861, 0.0, -0.719], [-3.93, -3.931, -0.719], [-3.93, 0.0, -0.719], [0.0, 0.0, -0.719], [-7.861, -1.965, 0.719], [-7.861, 1.965, 0.719], [-3.93, -1.965, 0.719], [-3.93, 1.965, 0.719], [-3.93, -5.896, 0.719], [-9.826, -1.965, 2.159], [-1.965, -1.965, 2.159], [-5.896, -1.965, 2.159], [-5.896, 1.965, 2.159], [-5.896, -5.896, 2.159], [-9.826, -3.931, 3.501], [-1.965, -3.931, 3.501], [-5.896, -3.931, 3.501], [-5.896, 0.0, 3.501], [-1.965, 0.0, 3.501], [-7.861, -3.931, 4.842], [-7.861, 0.0, 4.842], [-3.93, -3.931, 4.842], [-3.93, 0.0, 4.842], [0.0, 0.0, 4.842], [-7.796, -1.96, 6.332], [-7.864, 2.022, 6.362], [-4.016, -2.017, 6.356], [-3.955, 1.959, 6.216], [-3.89, -5.901, 6.255], [-5.912, -6.176, 7.555], [-9.788, -1.769, 7.721], [-5.829, 2.367, 7.696], [-2.027, -2.006, 7.767], [-5.956, -2.228, 7.977], [-8.259, -3.902, 9.164], [-2.612, -0.058, 9.201], [-9.582, 0.057, 9.346], [-10.835, -2.912, 9.593], [-5.624, -4.966, 9.518], [-5.837, 0.96, 9.544], [-4.811, -1.138, 10.08], [-6.323, -3.07, 10.252], [-2.355, -1.968, 10.298], [-6.258, 3.024, 10.376], [-7.577, -6.066, 10.31], [-3.594, -4.722, 10.372], [-8.932, -1.888, 10.377], [-7.752, 0.611, 10.439], [-4.968, -7.08, 10.422], [-2.996, -0.084, 11.896], [-8.236, -3.959, 11.844], [-5.625, 1.148, 11.857], [-5.673, -5.174, 11.872], [-9.621, 0.006, 11.912], [-10.841, -2.744, 11.911], [-4.337, -2.644, 11.923], [-8.28, 2.622, 11.956], [-6.91, -1.321, 11.942], [-6.322, -3.27, 12.379], [-7.604, -5.943, 12.368], [-10.199, -4.676, 12.405], [-2.36, -2.003, 12.401], [-8.889, -2.004, 12.401], [-7.633, 0.628, 12.437], [-3.675, -4.63, 12.428], [-4.979, -7.231, 12.448], [-4.957, -0.72, 12.498], [-4.298, 0.614, 13.415], [-4.328, -5.926, 13.425], [-6.969, -4.614, 13.407], [-8.269, -0.697, 13.436], [-9.536, -3.34, 13.423], [-6.95, 1.926, 13.437], [-3.026, -3.312, 13.45], [-1.706, -0.694, 13.458], [-5.645, -2.015, 13.464], [-10.216, -1.364, 13.992], [-8.927, 1.264, 14.02], [-11.514, -3.961, 14.023], [-7.609, -2.671, 14.006], [-6.301, -0.024, 14.016], [-8.906, -5.296, 13.972], [-4.999, -3.97, 13.999], [-3.652, -1.362, 14.021], [-6.289, -6.575, 13.983], [-3.019, -3.327, 15.526], [-1.701, -0.692, 15.525], [-4.324, -5.932, 15.518], [-8.262, -0.698, 15.526], [-6.947, 1.926, 15.523], [-9.558, -3.322, 15.518], [-5.643, -2.002, 15.525], [-4.322, 0.615, 15.512], [-6.953, -4.63, 15.507], [-10.218, -1.356, 16.083], [-8.912, 1.267, 16.094], [-11.525, -3.973, 16.086], [-7.604, -2.659, 16.086], [-6.298, -0.039, 16.086], [-8.912, -5.286, 16.074], [-4.984, -3.973, 16.077], [-3.67, -1.352, 16.089], [-6.29, -6.593, 16.074], [-9.569, -0.044, 17.1], [-8.253, 2.577, 17.094], [-10.869, -2.663, 17.091], [-6.948, -1.35, 17.099], [-5.638, 1.268, 17.086], [-8.254, -3.974, 17.081], [-4.327, -2.664, 17.081], [-3.014, -0.039, 17.085], [-5.638, -5.286, 17.078], [-8.905, -2.001, 17.661], [-7.609, 0.609, 17.665], [-10.216, -4.628, 17.654], [-6.291, -3.316, 17.643], [-4.987, -0.695, 17.649], [-7.608, -5.936, 17.64], [-3.672, -4.631, 17.65], [-2.359, -2.006, 17.654], [-4.97, -7.253, 17.649], [-9.583, -0.043, 19.184], [-8.253, 2.572, 19.188], [-10.858, -2.653, 19.179], [-6.93, -1.351, 19.197], [-5.647, 1.252, 19.163], [-8.243, -3.96, 19.16], [-4.332, -2.654, 19.149], [-3.022, -0.036, 19.151], [-5.643, -5.3, 19.147]]}, "structure_relaxed_in_r2scan": {"lattice_angstrom": [[-7.861, 3.931, 0.0], [-3.93, -7.861, 0.0], [-0.57, -2.966, 37.173]], "species": ["B", "B", "B", "B", "B", "B", "B", "B", "B", "B", "B", "B", "B", "B", "B", "B", "B", "B", "Ni", "Ni", "Ni", "Ni", "Ni", "Ni", "Ni", "Ni", "Ni", "Ni", "Ni", "Ni", "Ni", "Ni", "Ni", "Ni", "Ni", "Ni", "P", "P", "P", "P", "P", "P", "Ga", "Ga", "Ga", "Ga", "Ga", "As", "As", "As", "As", "As", "Ga", "Ga", "Ga", "Ga", "Ga", "P", "P", "P", "P", "P", "Ga", "Ga", "Ga", "Ga", "Ga", "As", "As", "As", "As", "As", "Ga", "Ga", "Ga", "Ga", "Ga", "P", "P", "P", "P", "P", "Ga", "Ga", "Ga", "Ga", "Ga", "As", "As", "As", "As", "As", "Ga", "Ga", "Ga", "Ga", "Ga", "P", "P", "P", "P", "P", "Ga", "Ga", "Ga", "Ga", "Ga", "As", "As", "As", "As", "As", "Ga", "Ga", "Ga", "Ga", "Ga", "Ga", "P", "P", "P", "P", "P", "Ga", "Ni", "Ni", "Ni", "Ni", "Ni", "Ni", "Ni", "Ni", "Ni", "Ni", "Ni", "Ni", "Ni", "Ni", "Ni", "Ni", "Ni", "B", "B", "B", "B", "B", "B", "B", "B", "B", "B", "B", "B", "B", "B", "B", "B", "B", "B", "Ni", "Ni", "Ni", "Ni", "Ni", "Ni", "Ni", "Ni", "Ni", "Ni", "Ni", "Ni", "Ni", "Ni", "Ni", "Ni", "Ni", "Ni", "B", "B", "B", "B", "B", "B", "B", "B", "B", "B", "B", "B", "B", "B", "B", "B", "B", "B", "Ni", "Ni", "Ni", "Ni", "Ni", "Ni", "Ni", "Ni", "Ni", "Ni", "Ni", "Ni", "Ni", "Ni", "Ni", "Ni", "Ni", "Ni"], "cartesian_positions_angstrom": [[-5.71, -0.344, -17.432], [-9.632, -1.657, -17.421], [-7.054, -2.975, -17.42], [-5.737, -6.897, -17.431], [-3.122, -1.662, -17.418], [-8.34, -5.586, -17.405], [-4.378, -4.294, -17.403], [-8.314, 0.962, -17.376], [-10.981, -4.281, -17.381], [-6.365, -1.689, -16.446], [-5.052, -5.596, -16.417], [-3.771, -2.967, -16.388], [-7.668, 2.262, -16.368], [-10.324, -2.972, -16.39], [-8.934, -0.341, -16.378], [-2.518, -0.332, -16.412], [-7.691, -4.271, -16.387], [-5.034, 0.972, -16.369], [-4.443, -0.996, -15.931], [-5.724, -3.676, -15.905], [-8.397, -2.301, -15.892], [-7.008, -6.224, -15.901], [-2.982, -4.926, -15.87], [-6.941, 0.26, -15.837], [-1.807, -2.278, -15.845], [-0.601, 0.291, -15.866], [-9.639, -4.898, -15.846], [-6.355, -1.861, -14.441], [-4.926, -5.471, -14.363], [-3.776, -3.03, -14.332], [-7.655, 2.282, -14.297], [-10.499, -3.035, -14.347], [-7.686, -4.254, -14.327], [-8.79, -0.207, -14.287], [-2.749, -0.366, -14.316], [-4.982, 1.106, -14.261], [-0.907, 0.386, -13.559], [-6.651, 0.008, -13.52], [-2.774, -4.974, -13.505], [-1.869, -2.214, -13.501], [-9.578, -4.777, -13.362], [-5.813, -3.663, -13.351], [-3.912, 0.11, -12.283], [-7.77, -3.998, -11.844], [-8.22, 0.03, -11.82], [-4.066, -3.949, -11.726], [-11.368, -4.003, -11.732], [-3.943, -1.822, -10.547], [-3.86, 1.866, -10.459], [-7.94, -1.988, -10.463], [-7.88, 1.93, -10.337], [-3.9, -5.941, -10.318], [-5.892, -1.944, -9.059], [-2.041, -1.913, -8.977], [-5.84, 1.913, -8.985], [-5.903, -5.95, -8.933], [-9.81, -1.96, -8.902], [-5.89, -3.919, -7.674], [-5.894, -0.028, -7.628], [-1.972, -3.898, -7.623], [-9.811, -3.962, -7.627], [-1.976, -0.012, -7.572], [-7.842, -3.931, -6.293], [-7.864, 0.009, -6.286], [-3.944, -3.928, -6.293], [-3.948, -0.007, -6.266], [0.017, -0.009, -6.276], [-7.861, -1.965, -4.842], [-7.861, 1.965, -4.842], [-3.93, -1.965, -4.842], [-3.93, 1.965, -4.842], [-3.93, -5.896, -4.842], [-9.826, -1.965, -3.402], [-1.965, -1.965, -3.402], [-5.896, -1.965, -3.402], [-5.896, 1.965, -3.402], [-5.896, -5.896, -3.402], [-9.826, -3.931, -2.06], [-1.965, -3.931, -2.06], [-5.896, -3.931, -2.06], [-5.896, 0.0, -2.06], [-1.965, 0.0, -2.06], [-7.861, -3.931, -0.719], [-7.861, 0.0, -0.719], [-3.93, -3.931, -0.719], [-3.93, 0.0, -0.719], [0.0, 0.0, -0.719], [-7.861, -1.965, 0.719], [-7.861, 1.965, 0.719], [-3.93, -1.965, 0.719], [-3.93, 1.965, 0.719], [-3.93, -5.896, 0.719], [-9.826, -1.965, 2.159], [-1.965, -1.965, 2.159], [-5.896, -1.965, 2.159], [-5.896, 1.965, 2.159], [-5.896, -5.896, 2.159], [-9.826, -3.931, 3.501], [-1.965, -3.931, 3.501], [-5.896, -3.931, 3.501], [-5.896, 0.0, 3.501], [-1.965, 0.0, 3.501], [-7.861, -3.931, 4.842], [-7.861, 0.0, 4.842], [-3.93, -3.931, 4.842], [-3.93, 0.0, 4.842], [0.0, 0.0, 4.842], [-7.809, -1.956, 6.321], [-7.848, 2.017, 6.363], [-4.012, -2.012, 6.351], [-3.961, 1.964, 6.224], [-3.874, -5.903, 6.255], [-5.904, -6.173, 7.555], [-9.781, -1.728, 7.747], [-5.824, 2.377, 7.749], [-2.01, -1.987, 7.766], [-5.969, -2.227, 7.969], [-8.268, -3.904, 9.212], [-2.66, -0.038, 9.173], [-9.572, 0.068, 9.365], [-10.854, -2.895, 9.597], [-5.621, -4.987, 9.531], [-5.812, 0.907, 9.56], [-4.786, -1.197, 10.047], [-6.317, -3.072, 10.237], [-2.344, -1.936, 10.272], [-6.298, 3.005, 10.329], [-7.568, -6.067, 10.285], [-3.592, -4.71, 10.348], [-8.931, -1.888, 10.354], [-7.746, 0.63, 10.436], [-4.988, -7.105, 10.402], [-2.995, -0.08, 11.904], [-8.241, -3.964, 11.823], [-5.632, 1.173, 11.849], [-5.66, -5.165, 11.859], [-9.608, -0.001, 11.9], [-10.851, -2.742, 11.886], [-4.338, -2.639, 11.907], [-8.28, 2.626, 11.924], [-6.898, -1.323, 11.911], [-6.327, -3.263, 12.373], [-7.608, -5.943, 12.348], [-10.19, -4.671, 12.382], [-2.358, -2.002, 12.392], [-8.883, -2.01, 12.38], [-7.626, 0.619, 12.433], [-3.668, -4.62, 12.412], [-4.986, -7.227, 12.436], [-4.957, -0.713, 12.501], [-4.299, 0.622, 13.403], [-4.323, -5.92, 13.404], [-6.97, -4.613, 13.392], [-8.267, -0.702, 13.414], [-9.534, -3.337, 13.399], [-6.945, 1.928, 13.412], [-3.022, -3.312, 13.43], [-1.704, -0.692, 13.44], [-5.646, -2.01, 13.451], [-10.213, -1.369, 14.002], [-8.917, 1.27, 14.014], [-11.513, -3.962, 14.012], [-7.614, -2.668, 14.013], [-6.3, -0.032, 14.023], [-8.905, -5.293, 13.988], [-4.995, -3.973, 14.007], [-3.653, -1.365, 14.033], [-6.289, -6.57, 13.997], [-3.01, -3.329, 15.506], [-1.697, -0.693, 15.508], [-4.323, -5.94, 15.503], [-8.261, -0.689, 15.513], [-6.944, 1.93, 15.507], [-9.558, -3.325, 15.506], [-5.643, -2.007, 15.517], [-4.324, 0.615, 15.506], [-6.949, -4.622, 15.502], [-10.217, -1.357, 16.086], [-8.914, 1.269, 16.093], [-11.524, -3.972, 16.087], [-7.605, -2.657, 16.091], [-6.298, -0.04, 16.092], [-8.913, -5.286, 16.081], [-4.98, -3.971, 16.084], [-3.665, -1.355, 16.095], [-6.285, -6.594, 16.084], [-9.571, -0.043, 17.102], [-8.253, 2.577, 17.095], [-10.867, -2.661, 17.097], [-6.949, -1.351, 17.102], [-5.641, 1.271, 17.096], [-8.256, -3.976, 17.09], [-4.323, -2.663, 17.087], [-3.011, -0.038, 17.091], [-5.633, -5.289, 17.085], [-8.91, -2.008, 17.685], [-7.611, 0.606, 17.683], [-10.222, -4.626, 17.676], [-6.296, -3.32, 17.662], [-4.986, -0.684, 17.671], [-7.608, -5.94, 17.663], [-3.668, -4.63, 17.672], [-2.354, -2.007, 17.674], [-4.959, -7.251, 17.676], [-9.577, -0.051, 19.19], [-8.25, 2.57, 19.184], [-10.86, -2.652, 19.196], [-6.937, -1.352, 19.187], [-5.651, 1.26, 19.174], [-8.248, -3.965, 19.165], [-4.338, -2.651, 19.149], [-3.016, -0.033, 19.162], [-5.63, -5.298, 19.153]]}}], "notes_on_the_results": {"notes": ["in cell 2 the two interfaces together are rich in the semiconductor's anions, as the search could choose among a face's endings and add atoms; a real contact with fewer to draw on could have another barrier", "the chemical potentials given are in the middle of the range that the two crystals allow; the search could add or remove atoms at those, as if from a reservoir, and the interface energy includes what that gained; had the two crystals been their only source, with pure elements left over, the same cells would give about 2.0 J/m², or less if those elements reacted in turn"]}, "run_times": ["structure search with the learned potential PET-MAD, 9 runs (121 to 252 atoms): 544 to 1,787 s each on 16 vCPUs (AMD EPYC, Intel Xeon).", "r²SCAN relaxation in our DFT code (252 atoms): 165 s on 60 vCPUs (AMD EPYC).", "r²SCAN single point in our DFT code (252 atoms): 525 s on 60 vCPUs (AMD EPYC).", "r²SCAN relaxation in our DFT code (213 atoms): 280 s on 16 vCPUs (Intel Xeon).", "r²SCAN single point in our DFT code (213 atoms): 285 s on 60 vCPUs (AMD EPYC)."]}